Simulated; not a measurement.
{"formula": "La6Ag5Al", "space_group": "Cmmm", "property": "optical response and colour of a metal", "method": {"name": "r²SCAN", "program": "dft", "known_error": "In our tests on 21 metals, its reflectance near 633 nm missed the measured one by 4 percentage points in the median, but by 19 to 28 in copper, TiN and AuAl₂, and in an earlier test by 38 in VN."}, "notes": ["The spectrum is that of independent particles, without local fields or spin–orbit coupling. The free electrons' damping isn't calculated, but taken as 0.1 eV. The transitions between bands are smeared by 0.1 eV, and their lifetimes, which would smooth peaks and dips, are left out.", "A reflectance is a flat surface's at normal incidence, and the colour is that of its mirror reflection in daylight. They and ε are means over polarisations. The film is free-standing and has that mean ε, and the sunlight is AM1.5G. The sphere is far smaller than the wavelength, and a value for a range is a mean over photon energy.", "r²SCAN puts the filled d bands of Ag too high, so any transitions from them begin too low, in a true metal by some tenths of an eV. r²SCAN misplaces the f levels of La, so the transitions from or to them are unreliable.", "The lowest plasmon is taken as the first energy at which ε₁ rises through zero with an ε₂ under 2, or under 5 if that zero is sharp. The strongest peak of energy loss can lie far higher. Over 8 eV ε₁ often grazes zero, so the plasmon can be many eV wide, and another zero could have counted. Its energy hasn't been tested against measurement."], "values": {"unscreened_plasma_energy_of_free_electrons_eV": 3.05, "polarisation_of_plasmon_and_onset": "none, as they are those of the mean ε", "lowest_plasmon_eV": 10.97, "interband_onset_eV": null, "reflectance_percent": {"450 nm": 50, "550 nm": 52, "633 nm": 57, "650 nm": 58}, "permittivity_at_633_nm": {"ε1": -5.2, "ε2": 14}, "interband_ε2": {"0.5 eV": 72, "0.75 eV": 40, "1 eV": 27, "1.25 eV": 25, "1.5 eV": 21, "2 eV": 14, "3 eV": 8.1, "5 eV": 5.0}, "plasmonic_quality_−ε1/ε2_at_633_nm": 0.37, "colour_CIELAB": {"L*": 78, "a*": 1, "b*": 3, "C*": 3}, "sunlight_absorbed_by_an_opaque_piece_percent": 41, "daylight_through_a_10_nm_film_percent": 33, "width_of_hyperbolic_range_eV": 0.0, "absorption_of_a_small_sphere_in_water_um2_per_um3": {"400 to 700 nm": 25, "700 to 1350 nm": 6.3}, "mean_interband_ε2_from_800_to_2500_nm": 33}, "structure": {"cell": {"a": 5.348, "b": 16.142, "c": 7.733}, "sites": [["La", "4k", 0, 0, 0.2447], ["La", "8n", 0, 0.3322, 0.2537], ["Ag", "2b", 0.5, 0, 0], ["Ag", "4i", 0, 0.1682, 0], ["Ag", "4j", 0, 0.1557, 0.5], ["Al", "2c", 0.5, 0, 0.5]], "relaxed_in": "r²SCAN", "starting_structure": "a calculated one from the Alexandria database"}, "ground_state": {"method": "r²SCAN", "program": "dft", "energy_above_hull_meV_per_atom": 20, "magnetic_order": "none"}, "notes_on_the_results": {"notes": ["The free electrons' plasma energy is 3.05 eV (3.0 along a, 3.0 along b and 3.1 along c). The mean ε₁ first rises through zero at 4.82 eV, but with an ε₂ of 4.7 that is too damped to count as a plasmon. With such a loss a zero counts only if its width is under a fifth of its energy, and this one's width is 1.52 eV. The lowest zero that is sharp, or has little loss, is the plasmon at 10.97 eV.", "Up to 8 eV, the mean ε₂ of the transitions between bands has a local peak of 7.1 at 5.3 eV. It is already over 1 at 0.3 eV, the lowest energy that is looked at, so no onset is given. A clear window, in which it stays under 1 just above the plasmon, is looked for only where the plasmon lies under 5 eV.", "Between 0.5 and 5 eV, a small sphere of it in water absorbs with its most prominent peak at 4.76 eV, where its cross-section for each volume is 73 μm² per μm³ and ε is −0.62 + 4.9i for the polarisation that absorbs most. The sphere's plasmon needs ε₁ near −3.5 and a small ε₂.", "From 4.03 eV to 4.20 eV, ε₁ is negative for one polarisation and positive for another, and that is the widest of several such stretches. But to count as hyperbolic it has to be larger in size than ε₂ in both, and no such range is 0.05 eV wide. Within that stretch it comes nearest at 4.11 eV, where ε is −0.32 + 5.9i along a, −0.21 + 6.2i along b and 0.31 + 6.0i along c."]}, "run_times": {"this_property": ["r²SCAN single point with independent-particle optics (12 atoms, 192 k-points, 96-point k-mesh for the optics, 247 bands, k·p interpolation between the k-points): 2.7 min on 4 vCPUs (AMD EPYC)."]}}